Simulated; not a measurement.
{"formula": "Nb2CP", "space_group": "P6_3/mmc", "property": "surface energy and work function", "of": {"face": "(1 0 -1 0)", "termination": "P (out of Nb2P), with 2 Nb (out of Nb2P) at 0.95 Å and 2 C at 1.91 Å beneath it as cut"}, "method": {"name": "r²SCAN on a slab", "program": "dft", "known_error": "In our r²SCAN tests, work functions were 0.2 eV too low on average and up to 0.7 (37 faces of 16 crystals), and five elements' mean surface energies within 21% of measurement; compounds' are untested."}, "notes": ["The surface stress is rough: in our test on one face of a metal, it went from 0.8 to 1.9 N/m with the mesh and the thickness.", "The cut isn't flat, but goes round some atoms.", "The cut breaks 31.4 Nb–Nb (2.99 to 3.31 Å), 10.5 Nb–C (2.23 Å) and 10.5 Nb–P (2.58 Å) bonds per nm², for the two new faces together.", "The slab is bare and stoichiometric. A learned potential (PET-OMat) chose its cut and starting positions, from which r²SCAN relaxed it. A reconstruction may have been missed, and no other thickness was tried."], "values": {"surface_energy_J_per_m2": 1.91, "work_function_eV": 4.34, "tensile_surface_stress_averaged_over_directions_N_per_m": 1.5, "outer_atoms_move_out_from_slab_middle_A": {"P": 0.01}}, "structure": {"cell": {"a": 3.305, "c": 11.549}, "sites": [["Nb", "4f", "1/3", "2/3", 0.5996], ["C", "2a", 0, 0, 0], ["P", "2c", "1/3", "2/3", 0.25]], "relaxed_in": "r²SCAN", "starting_structure": "a calculated one from the Materials Project", "slab": {"atoms": 32, "thickness_A": 11.4, "surface_cell": {"a": 3.31, "b": 11.55, "gamma": 90.0}}}, "ground_state": {"method": "r²SCAN", "program": "dft", "energy_above_hull_meV_per_atom": 11, "magnetic_order": "none"}, "run_times": {"this_property": ["The learned potential PET-OMat, first guess at the structure, which DFT may not use (8 atoms): 9 s on 4 vCPUs (AMD EPYC).", "The learned potential PET-OMat, screening and relaxations of candidate slabs, 3 runs (at most 112 atoms): from 16 s (1 face) to 2.8 min (13 faces) on 16 vCPUs, summing to 4.3 min.", "r²SCAN relaxation in a fixed cell, 3 runs (cell with vacuum): from 16 s (16 atoms, 77 k-points, 5 steps) to 76 s (32 atoms, 33 k-points, 6 steps) on 16 vCPUs (AMD EPYC), summing to 2.0 min.", "r²SCAN single point, 4 runs: from 16 s (16 atoms, 1,020 k-points) to 92 s (32 atoms, 85 k-points, cell with vacuum) on 16 vCPUs (AMD EPYC), summing to 2.7 min.", "r²SCAN single point, 2 runs (8 atoms): 58 s (1,955 k-points) and 86 s (2,040 k-points) on 4 vCPUs (AMD EPYC).", "Together these used 2.6 vCPU-hours.", "These runs were for 3 cuts of its faces together."]}}